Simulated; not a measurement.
{"series": "Core levels of the products of the adsorption of aldehydes and ketones on Si(100)-(2×1), with one Cl on each dimer atom", "what_changes": "the groups on the carbonyl", "about": "These values are gathered from the members' own records, and the series may have further members that aren't given here. A pair of members is compared in the methods that have both. The methods disagree on it if two put it in opposite orders, each by more than any stated margin, and it's otherwise too close to tell if one is within that margin. Signs are counted likewise. A percentage is null where the mean size is within the margin. Agreement between methods doesn't show that they're right.", "quantities": [{"quantity": "O 1s binding energy from the clean face's vacuum level, in eV", "methods_and_checks": ["Plane-wave PAW DFT in VASP 6.6.1, as the difference of total energies with and without a core hole, corrected on a surface for the hole's periodic images. Each functional takes the same structure, which r²SCAN+rVV10 in our DFT code relaxed, mostly from a learned potential's proposal. Each element's binding energies are tied to one measured line, so the functionals' agreement on their size shows little, and it's their changes between members that test them. The runs have a frozen core, and on our test molecules r²SCAN's 2p shifts of Al, Si, P and S were on average 6 to 7% larger than all-electron PySCF's, by up to 0.6 eV, and some metals' were off by as large a share or more. A small shift whose initial- and final-state parts nearly cancel can be off by a larger one. A member with unlike atoms of an element gives the sort that its note names. Unless the quantity names an element, that atom can be of another element from one member to the next, as the one that binds comes first. Outside metals each face has its own zero, its vacuum level, so a change of binding energy between faces includes that of their potentials, and spectra wouldn't show it as it stands. Members can differ in their site and coverage, and their own records have the known errors."], "members": [{"member": "HCHO", "note": "1s of O in CH2O, bonded to C, and to Si of the surface", "r²SCAN": 537.36, "HSE06": 537.35, "PBEsol": 537.39}, {"member": "MeCHO", "note": "1s of O in C2H4O, bonded to C, and to Si of the surface", "r²SCAN": 537.18, "HSE06": 537.18, "PBEsol": 537.22}, {"member": "acetone", "note": "1s of O in C3H6O, bonded to C, and to Si of the surface", "r²SCAN": 537.11, "HSE06": 537.11, "PBEsol": 537.16}, {"member": "butanal", "note": "1s of O in C4H8O, bonded to C, and to Si of the surface", "r²SCAN": 537.15, "HSE06": 537.15, "PBEsol": 537.19}, {"member": "benzaldehyde", "note": "1s of O in C7H6O, bonded to C, and to Si of the surface; its sort is unchecked against measurements", "r²SCAN": 537.28, "HSE06": 537.29, "PBEsol": 537.33}], "agreement": {"margin": 0.1, "all methods": {"on_each_member's_sign": {"agree": 5, "disagree": 0}, "on_each_pair's_order": {"agree": 5, "disagree": 0, "too_close_to_tell": 5}}, "HSE06 against r²SCAN": {"on_each_member's_sign": {"agree": 5, "disagree": 0}, "on_each_pair's_order": {"agree": 5, "disagree": 0, "too_close_to_tell": 5}, "mean_difference": 0.0, "mean_absolute_difference_as_percent_of_the_mean_size": 0.0, "mean_absolute_difference_in_changes_between_members_as_percent_of_their_mean_size": 6.3}, "PBEsol against r²SCAN": {"on_each_member's_sign": {"agree": 5, "disagree": 0}, "on_each_pair's_order": {"agree": 5, "disagree": 0, "too_close_to_tell": 5}, "mean_difference": 0.042, "mean_absolute_difference_as_percent_of_the_mean_size": 0.0, "mean_absolute_difference_in_changes_between_members_as_percent_of_their_mean_size": 7.9}}}, {"quantity": "shift of the named atom's line from the free molecule's, in eV", "methods_and_checks": ["Plane-wave PAW DFT in VASP 6.6.1, as the difference of total energies with and without a core hole, corrected on a surface for the hole's periodic images. Each functional takes the same structure, which r²SCAN+rVV10 in our DFT code relaxed, mostly from a learned potential's proposal. Each element's binding energies are tied to one measured line, so the functionals' agreement on their size shows little, and it's their changes between members that test them. The runs have a frozen core, and on our test molecules r²SCAN's 2p shifts of Al, Si, P and S were on average 6 to 7% larger than all-electron PySCF's, by up to 0.6 eV, and some metals' were off by as large a share or more. A small shift whose initial- and final-state parts nearly cancel can be off by a larger one. A member with unlike atoms of an element gives the sort that its note names. Unless the quantity names an element, that atom can be of another element from one member to the next, as the one that binds comes first. Outside metals each face has its own zero, its vacuum level, so a change of binding energy between faces includes that of their potentials, and spectra wouldn't show it as it stands. Members can differ in their site and coverage, and their own records have the known errors."], "members": [{"member": "HCHO", "note": "1s of O in CH2O, bonded to C, and to Si of the surface; counted from free HCHO's O bonded to C", "r²SCAN": -2.09, "HSE06": -2.08, "PBEsol": -2.22}, {"member": "MeCHO", "note": "1s of O in C2H4O, bonded to C, and to Si of the surface; counted from free MeCHO's O bonded to C", "r²SCAN": -1.28, "HSE06": -1.28, "PBEsol": -1.35}, {"member": "acetone", "note": "1s of O in C3H6O, bonded to C, and to Si of the surface; counted from free acetone's O bonded to C", "r²SCAN": -0.67, "HSE06": -0.68, "PBEsol": -0.73}, {"member": "butanal", "note": "1s of O in C4H8O, bonded to C, and to Si of the surface; counted from free butanal's O bonded to C", "r²SCAN": -1.05, "HSE06": -1.05, "PBEsol": -1.1}, {"member": "benzaldehyde", "note": "1s of O in C7H6O, bonded to C, and to Si of the surface; counted from free benzaldehyde's O bonded to C; its sort is unchecked against measurements", "r²SCAN": -0.12, "HSE06": -0.11, "PBEsol": -0.17}], "agreement": {"margin": 0.1, "all methods": {"on_each_member's_sign": {"agree": 5, "disagree": 0}, "on_each_pair's_order": {"agree": 10, "disagree": 0}}, "HSE06 against r²SCAN": {"on_each_member's_sign": {"agree": 5, "disagree": 0}, "on_each_pair's_order": {"agree": 10, "disagree": 0}, "mean_difference": 0.002, "mean_absolute_difference_as_percent_of_the_mean_size": 0.6, "mean_absolute_difference_in_changes_between_members_as_percent_of_their_mean_size": 1.1}, "PBEsol against r²SCAN": {"on_each_member's_sign": {"agree": 5, "disagree": 0}, "on_each_pair's_order": {"agree": 10, "disagree": 0}, "mean_difference": -0.072, "mean_absolute_difference_as_percent_of_the_mean_size": 6.9, "mean_absolute_difference_in_changes_between_members_as_percent_of_their_mean_size": 4.0}}}, {"quantity": "C 1s binding energy from the clean face's vacuum level, in eV", "methods_and_checks": ["Plane-wave PAW DFT in VASP 6.6.1, as the difference of total energies with and without a core hole, corrected on a surface for the hole's periodic images. Each functional takes the same structure, which r²SCAN+rVV10 in our DFT code relaxed, mostly from a learned potential's proposal. Each element's binding energies are tied to one measured line, so the functionals' agreement on their size shows little, and it's their changes between members that test them. The runs have a frozen core, and on our test molecules r²SCAN's 2p shifts of Al, Si, P and S were on average 6 to 7% larger than all-electron PySCF's, by up to 0.6 eV, and some metals' were off by as large a share or more. A small shift whose initial- and final-state parts nearly cancel can be off by a larger one. A member with unlike atoms of an element gives the sort that its note names. Unless the quantity names an element, that atom can be of another element from one member to the next, as the one that binds comes first. Outside metals each face has its own zero, its vacuum level, so a change of binding energy between faces includes that of their potentials, and spectra wouldn't show it as it stands. Members can differ in their site and coverage, and their own records have the known errors."], "members": [{"member": "HCHO", "note": "1s of C in CH2O, bonded to 2 H and O, and to Si of the surface", "r²SCAN": 290.92, "HSE06": 291.0, "PBEsol": 290.87}, {"member": "MeCHO", "note": "1s of C in C2H4O, bonded to H, O and C, and to Si of the surface", "r²SCAN": 290.93, "HSE06": 291.03, "PBEsol": 290.92}, {"member": "acetone", "note": "1s of C in C3H6O, bonded to O and 2 C, and to Si of the surface", "r²SCAN": 291.1, "HSE06": 291.22, "PBEsol": 291.14}, {"member": "butanal", "note": "1s of C in C4H8O, bonded to H, O and C, and to Si of the surface", "r²SCAN": 290.82, "HSE06": 290.92, "PBEsol": 290.81}, {"member": "benzaldehyde", "note": "1s of C in C7H6O, bonded to H, O and C, and to Si of the surface; its sort is unchecked against measurements", "r²SCAN": 290.98, "HSE06": 291.1, "PBEsol": 290.97}], "agreement": {"margin": 0.1, "all methods": {"on_each_member's_sign": {"agree": 5, "disagree": 0}, "on_each_pair's_order": {"agree": 6, "disagree": 0, "too_close_to_tell": 4}}, "HSE06 against r²SCAN": {"on_each_member's_sign": {"agree": 5, "disagree": 0}, "on_each_pair's_order": {"agree": 6, "disagree": 0, "too_close_to_tell": 4}, "mean_difference": 0.104, "mean_absolute_difference_as_percent_of_the_mean_size": 0.0, "mean_absolute_difference_in_changes_between_members_as_percent_of_their_mean_size": 16.1}, "PBEsol against r²SCAN": {"on_each_member's_sign": {"agree": 5, "disagree": 0}, "on_each_pair's_order": {"agree": 6, "disagree": 0, "too_close_to_tell": 4}, "mean_difference": -0.008, "mean_absolute_difference_as_percent_of_the_mean_size": 0.0, "mean_absolute_difference_in_changes_between_members_as_percent_of_their_mean_size": 29.0}}}, {"quantity": "shift from the substrate's own line, of a surface atom that the species has changed, in eV", "methods_and_checks": ["Plane-wave PAW DFT in VASP 6.6.1, as the difference of total energies with and without a core hole, corrected on a surface for the hole's periodic images. Each functional takes the same structure, which r²SCAN+rVV10 in our DFT code relaxed, mostly from a learned potential's proposal. Each element's binding energies are tied to one measured line, so the functionals' agreement on their size shows little, and it's their changes between members that test them. The runs have a frozen core, and on our test molecules r²SCAN's 2p shifts of Al, Si, P and S were on average 6 to 7% larger than all-electron PySCF's, by up to 0.6 eV, and some metals' were off by as large a share or more. A small shift whose initial- and final-state parts nearly cancel can be off by a larger one. A member with unlike atoms of an element gives the sort that its note names. Unless the quantity names an element, that atom can be of another element from one member to the next, as the one that binds comes first. Outside metals each face has its own zero, its vacuum level, so a change of binding energy between faces includes that of their potentials, and spectra wouldn't show it as it stands. Members can differ in their site and coverage, and their own records have the known errors."], "members": [{"member": "HCHO", "note": "2p3/2 of surface Si bonded to Cl and 2 Si, and to O of the species", "r²SCAN": 1.52, "HSE06": 1.51, "PBEsol": 1.35}, {"member": "MeCHO", "note": "2p3/2 of surface Si bonded to Cl and 2 Si, and to O of the species", "r²SCAN": 1.49, "HSE06": 1.48, "PBEsol": 1.32}, {"member": "acetone", "note": "2p3/2 of surface Si bonded to Cl and 2 Si, and to O of the species", "r²SCAN": 1.51, "HSE06": 1.5, "PBEsol": 1.34}, {"member": "butanal", "note": "2p3/2 of surface Si bonded to Cl and 2 Si, and to O of the species", "r²SCAN": 1.47, "HSE06": 1.46, "PBEsol": 1.29}, {"member": "benzaldehyde", "note": "2p3/2 of surface Si bonded to Cl and 2 Si, and to O of the species; its sort is unchecked against measurements", "r²SCAN": 1.53, "HSE06": 1.52, "PBEsol": 1.35}], "agreement": {"margin": 0.1, "all methods": {"on_each_member's_sign": {"agree": 5, "disagree": 0}, "on_each_pair's_order": {"agree": 0, "disagree": 0, "too_close_to_tell": 10}}, "HSE06 against r²SCAN": {"on_each_member's_sign": {"agree": 5, "disagree": 0}, "on_each_pair's_order": {"agree": 0, "disagree": 0, "too_close_to_tell": 10}, "mean_difference": -0.01, "mean_absolute_difference_as_percent_of_the_mean_size": 0.7, "mean_absolute_difference_in_changes_between_members_as_percent_of_their_mean_size": null}, "PBEsol against r²SCAN": {"on_each_member's_sign": {"agree": 5, "disagree": 0}, "on_each_pair's_order": {"agree": 0, "disagree": 0, "too_close_to_tell": 10}, "mean_difference": -0.174, "mean_absolute_difference_as_percent_of_the_mean_size": 11.6, "mean_absolute_difference_in_changes_between_members_as_percent_of_their_mean_size": null}}}]}